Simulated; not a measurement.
{"formula": "Ca5Ir2Zn5", "space_group": "C2/m", "property": "relaxed structure and formation energy", "method": {"name": "r²SCAN", "program": "our DFT code", "known_error": "On alloys and other crystals with few anions or none in our tests, it missed measured formation enthalpies by 0.05 eV per atom and volumes by 1.5% on average. Its competing phases and elements may have used any of our builds. Put on one zero, their energies agreed within 0.13 meV per atom in nine of ten, but about one magnetic run in fifty ended in another state."}, "notes": ["A learned potential took the relaxation's first steps, and DFT finished it. No distortion of lower symmetry was looked for, except any that an order of spins or orbitals brings, so the crystal may be unstable against one.", "The values with spin–orbit coupling rest on a further run, with no atom moved. All the others leave it out. In our tests on six compounds, our DFT code and VASP differed by 0.01 eV per atom on average in the coupling's effect on the formation energy.", "The hull is built from a list of measured and predicted phases of these elements, in the same method. Most of those were relaxed by a learned potential and then loosely by DFT, which in a few left the potential's cell as it was.", "In our tests the cohesive energies of 22 transition metals missed by 0.4 eV per atom on average, and a compound carries its elements' errors in proportion.", "The states at the Fermi level are averaged over about 0.1 eV.", "A label such as Ca1 counts that element's sites, in the structure's order.", "The formation energy is relative to fcc Ca, fcc Ir and hcp Zn.", "Our list of phases has no other structure of this formula, so none was compared."], "values": {"formation_energy_eV_per_atom": -0.329, "energy_above_hull_meV_per_atom": 79, "cohesive_energy_eV_per_atom": 3.0, "band_gap_eV": 0.0, "states_at_fermi_level_per_eV_per_atom": 0.46, "unenhanced_sommerfeld_coefficient_mJ_per_K2_per_mol_of_atoms": 1.08, "density_g_per_cm3": 5.41, "volume_Å3_per_atom": 23.32, "magnetic_order": "none", "formation_energy_with_spin_orbit_eV_per_atom": -0.316, "band_gap_with_spin_orbit_eV": 0.0, "states_at_fermi_level_with_spin_orbit_per_eV_per_atom": 0.46, "dimensions_of_bonding": 3, "is_polar": false, "nearest_neighbours_Å": {"Ir–Zn": 2.46, "Zn–Zn": 2.74, "Ca–Ir": 2.98, "Ca–Zn": 2.98}, "neighbours": {"Ca1": "4 Ir at 3.05 Å and 6 Zn (2 at 3.18 and 4 at 3.27 Å)", "Ca2": "3 Ir (1 at 2.98 and 2 at 3.03 Å), 7 Zn at 3.03 to 3.36 Å and 3 Ca (2 at 3.66 and 1 at 3.73 Å)", "Ca3": "7 Zn at 2.98 to 3.51 Å, 1 Ir at 3.03 Å and 1 Ca at 3.73 Å", "Ir": "3 Zn (1 at 2.46 and 2 at 2.50 Å) and 6 Ca (1 at 2.98, 3 at 3.03 and 2 at 3.05 Å)", "Zn1": "2 Zn at 2.74 Å (180° apart) and 8 Ca (4 at 3.36 and 4 at 3.51 Å) [2 more Zn at 3.49 Å]", "Zn2": "2 Ir at 2.50 Å, 1 Zn at 2.74 Å and 6 Ca at 2.98 to 3.18 Å", "Zn3": "1 Ir at 2.46 Å and 7 Ca at 3.11 to 3.27 Å"}, "lowest_mixture_of_other_formulas": [{"formula": "Ca2IrZn3", "space_group": "P6_3/mmc", "share_of_atoms": 0.5, "formation_energy_eV_per_atom": -0.436, "structure_is_from": "Alexandria"}, {"formula": "Ca3IrZn2", "space_group": "Pnma", "share_of_atoms": 0.5, "formation_energy_eV_per_atom": -0.378, "structure_is_from": "Alexandria"}], "energy_above_that_mixture_meV_per_atom": 79}, "structure": {"cell": {"a": 15.506, "b": 4.165, "c": 11.461, "beta": 130.87}, "sites": [["Ca", "2a", 0, 0, 0], ["Ca", "4i", 0.2969, 0, 0.4195], ["Ca", "4i", 0.3818, 0, 0.181], ["Ir", "4i", 0.3913, 0, 0.7448], ["Zn", "2c", 0, 0, 0.5], ["Zn", "4i", 0.0634, 0, 0.326], ["Zn", "4i", 0.2862, 0, 0.8371]], "relaxed_in": "r²SCAN", "before_relaxation": {"source": "a calculated one from the Alexandria database", "space_group": "C2/m", "cell": {"a": 15.607, "b": 4.237, "c": 11.605, "beta": 131.74}, "sites": [["Ca", "2a", 0, 0, 0], ["Ca", "4i", 0.2966, 0, 0.4203], ["Ca", "4i", 0.3799, 0, 0.179], ["Ir", "4i", 0.3925, 0, 0.7459], ["Zn", "2c", 0, 0, 0.5], ["Zn", "4i", 0.0614, 0, 0.3232], ["Zn", "4i", 0.2853, 0, 0.8365]]}}, "notes_on_the_results": {"notes": ["No lower state came from starting with parallel spins."]}, "run_times": {"relaxation_and_ground_state": ["The learned potential PET-MAD, first guess at the structure, which DFT may not use (12 atoms): 11 s on 4 vCPUs (Intel Xeon).", "Our DFT code, r²SCAN single point, 2 runs (12 atoms): 19 s (120 k-points, light settings) and 30 s (40 k-points, spin-polarised) on 4 vCPUs (AMD EPYC).", "Our DFT code, r²SCAN single point, 3 runs (12 atoms): from 11 s (120 k-points, spin-polarised, light settings) to 14 s (375 k-points) on 16 vCPUs (AMD EPYC), summing to 37 s.", "Our DFT code, r²SCAN relaxation (12 atoms, 160 k-points, 5 steps): 18 s on 16 vCPUs (AMD EPYC).", "Our DFT code, r²SCAN single point with band energies (12 atoms, 180 k-points, bands at 225 k-points): 20 s on 16 vCPUs (AMD EPYC).", "Our DFT code, r²SCAN single point with density of states (12 atoms, 81 k-points, 648-point k-mesh for the density of states): 14 s on 16 vCPUs (AMD EPYC).", "Our DFT code, r²SCAN+SOC single point with density of states (12 atoms, 81 k-points, 648-point k-mesh for the density of states): 51 s on 16 vCPUs (AMD EPYC).", "Together these used 41 vCPU-minutes."]}}